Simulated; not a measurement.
{"formula": "ZrNiAu", "space_group": "I4mm", "property": "plasma frequency and Fermi velocity", "method": {"name": "r²SCAN", "program": "The DFT code and BoltzTraP2 26.3.1", "known_error": "In our tests on 28 metals, its plasma frequencies missed the measured ones by 13% in the median and were mostly too high, most of all in the magnets Fe and FeSn, at 1.7 and 2.6 times the measured."}, "notes": ["BoltzTraP2 interpolated the bands from 338 irreducible k-points. The sums over the Fermi surface are at 300 K, without spin–orbit coupling. The plasma frequency is Drude's, unscreened. All electrons are taken to have one mean free path λ, which isn't calculated. Correlations that make electrons heavier are left out."], "structure": {"cell": {"a": 3.406, "c": 8.557}, "sites": [["Zr", "2a", 0, 0, 0], ["Ni", "2a", 0, 0, 0.3483], ["Au", "2a", 0, 0, 0.6777]], "relaxed_in": "r²SCAN", "starting_structure": "a calculated one, made by putting other elements into a structure from the Materials Project or the Crystallography Open Database and relaxing it with the learned potential PET-OMat"}, "values": {"plasma_frequency_eV": 4.33, "rms_fermi_velocity_1e5_m_per_s": 5.59, "resistivity_times_mean_free_path_1e-16_ohm_m2": 15.0, "lowest_plasma_frequency_eV": 3.88, "highest_plasma_frequency_eV": 4.54, "resistivity_times_mean_free_path_along_best_axis_1e-16_ohm_m2": 14.2, "resistivity_times_mean_free_path_along_worst_axis_1e-16_ohm_m2": 17.1}, "ground_state": {"method": "r²SCAN", "program": "dft", "energy_above_hull_meV_per_atom": 39, "magnetic_order": "none"}, "notes_on_the_results": {"notes": ["The plasma frequency is 4.54 eV in the ab plane and 3.88 along c, with a root mean square of 4.33. On their own k-mesh, these sums have 0.38 states per eV and atom at the Fermi level.", "The resistivity times λ is 14.2 × 10⁻¹⁶ Ω m² in the ab plane and 17.1 along c, with a harmonic mean of 15.0."]}, "run_times": {"this_property": ["r²SCAN single point with band energies, 3 runs (3 atoms, 864 k-points): from 10 s (bands at 153 k-points) to 19 s (bands at 338 k-points) on 4 vCPUs (AMD EPYC), summing to 41 s.", "BoltzTraP2, band interpolation and Boltzmann transport, 2 runs (3 atoms, 1 band): 5 s (153 irreducible k-points) and 6 s (338 irreducible k-points) on 4 vCPUs (AMD EPYC).", "Together these used 3.5 vCPU-minutes."]}}